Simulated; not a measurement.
{"formula": "In2Te2S", "space_group": "C2/m", "property": "Seebeck coefficient against doping and temperature", "of": {"carriers": "holes"}, "method": {"name": "Boltzmann equation at a constant relaxation time, on HSE06's bands with spin–orbit coupling, as our own script fitted them to its levels and r²SCAN's", "program": "The DFT code and BoltzTraP2 26.3.1", "known_error": "In our only tests with gaps over 1 eV in r²SCAN, on three oxides and TiCoSb, whose gaps reach 2.2 eV, it fell short of all 14 measured coefficients, typically by a third."}, "notes": ["BoltzTraP2 interpolated the bands from 248 k-points that symmetry leaves distinct, and misses further points near the edges by about 1 meV.", "Each mass is that of one parabolic band with as many holes and the same conductivity or Seebeck coefficient.", "While one sign of carrier conducts, the coefficient depends on how the relaxation time changes with energy, and not on its length. The second set of values has scattering in proportion to the density of states, which in doped crystals missed measurements by more, nearly always falling short, and sometimes had the wrong sign.", "The highest power factor is sought among the dopings of 10¹⁷ to 10²¹ per cm³ that give the coefficient the carriers' own sign, and leave the Fermi level within 0.5 eV of the gap.", "Doping only moves the Fermi level in the static crystal's bands, which is crude at 10²¹ per cm³. Phonon drag and polarons are left out, and whether the crystal can be so doped or so heated isn't calculated.", "The remaining notes are on the crystal's structure and ground state.", "The gap in r²SCAN+rVV10 is typically 20 to 30% too narrow, by our tests.", "With spin–orbit coupling a gap in r²SCAN+rVV10 is usually too narrow, so it needn't be nearer the real one than the gap without."], "caution": "Some of these results are doubtful; see the notes after them.", "values": {"net_doping_per_cm3": [1e+18, 1e+19, 1e+20, 1e+21], "seebeck_coefficient_microvolt_per_K": {"300 K": [472, 279, 116, 36], "600 K": [576, 379, 194, 68], "900 K": [638, 440, 249, 96]}, "seebeck_coefficient_with_scattering_by_density_of_states_microvolt_per_K": {"300 K": [395, 204, 55, 13], "600 K": [502, 306, 126, 27], "900 K": [566, 368, 179, 42]}, "seebeck_coefficient_by_axis_microvolt_per_K": {"best conducting": {"300 K": [472, 279, 116, 33], "600 K": [575, 378, 192, 62], "900 K": [634, 437, 245, 89]}, "second": {"300 K": [477, 286, 131, 43], "600 K": [595, 398, 212, 81], "900 K": [658, 460, 268, 110]}, "third": {"300 K": [464, 268, 83, 45], "600 K": [540, 342, 153, 99], "900 K": [612, 415, 228, 142]}}, "conductivity_over_relaxation_time_1e18_per_ohm_m_s": {"300 K": [0.04, 0.39, 3.1, 15], "600 K": [0.028, 0.27, 2.4, 15], "900 K": [0.022, 0.21, 2.0, 14]}, "conductivity_over_relaxation_time_by_axis_1e18_per_ohm_m_s": {"best conducting": {"300 K": [0.092, 0.89, 7.1, 33], "600 K": [0.063, 0.63, 5.6, 32], "900 K": [0.049, 0.48, 4.5, 30]}, "second": {"300 K": [0.02, 0.19, 1.6, 10], "600 K": [0.015, 0.15, 1.4, 10], "900 K": [0.013, 0.13, 1.2, 9.8]}, "third": {"300 K": [0.0092, 0.088, 0.61, 1.4], "600 K": [0.0052, 0.051, 0.4, 1.6], "900 K": [0.0034, 0.034, 0.3, 1.8]}}, "undoped_seebeck_coefficient_microvolt_per_K": {"900 K": -510}, "undoped_seebeck_coefficient_with_scattering_by_density_of_states_microvolt_per_K": {"900 K": -620}, "undoped_seebeck_coefficient_by_axis_microvolt_per_K": {"best conducting": {"900 K": -501}, "second": {"900 K": -882}, "third": {"900 K": 253}}, "undoped_conductivity_over_relaxation_time_1e18_per_ohm_m_s": {"900 K": 9.7e-05}, "undoped_conductivity_over_relaxation_time_by_axis_1e18_per_ohm_m_s": {"best conducting": {"900 K": 0.00022}, "second": {"900 K": 5.3e-05}, "third": {"900 K": 2.3e-05}}, "undoped_carriers_of_each_sign_per_cm3": {"900 K": 1300000000000000.0}, "fermi_level_below_the_valence_band_top_eV": {"300 K": [-0.08, -0.02, 0.07, 0.27], "600 K": [-0.23, -0.1, 0.03, 0.25], "900 K": [-0.4, -0.22, -0.03, 0.23]}, "conductivity_mass_in_electron_masses": {"300 K": [0.7, 0.72, 0.91, 1.9], "600 K": [1.0, 1.0, 1.2, 1.9], "900 K": [1.3, 1.3, 1.4, 2.0]}, "seebeck_mass_in_electron_masses": {"300 K": [0.85, 0.86, 0.93, 1.2], "600 K": [0.95, 0.95, 0.98, 1.2], "900 K": [1.0, 1.0, 1.0, 1.1]}, "highest_power_factor_over_relaxation_time_1e10_W_per_m_K2_s": {"300 K": 4.4, "600 K": 9.5, "900 K": 15}, "doping_at_that_power_factor_per_cm3": {"300 K": 6e+19, "600 K": 2e+20, "900 K": 3e+20}, "seebeck_coefficient_at_that_power_factor_microvolt_per_K": {"300 K": 149, "600 K": 161, "900 K": 159}, "gap_of_these_bands_eV": 1.79}, "structure": {"cell": {"a": 15.414, "b": 4.317, "c": 11.884, "beta": 118.47}, "sites": [["In", "4i", 0.1514, 0, 0.0056], ["In", "4i", 0.2192, 0, 0.3619], ["Te", "4i", 0.1454, 0, 0.5438], ["Te", "4i", 0.3676, 0, 0.1578], ["S", "4i", 0.0816, 0, 0.1502]], "relaxed_in": "r²SCAN+rVV10", "starting_structure": "a calculated one from the Alexandria database"}, "ground_state": {"method": "r²SCAN+rVV10", "program": "dft", "energy_above_hull_meV_per_atom": 65, "magnetic_order": "none"}, "notes_on_the_results": {"notes": ["The bands are r²SCAN's, corrected by a fit to HSE06's own levels at 37 k-points. Near the edges the fit misses a point that is left out of it by about 6 meV, on average.", "The bands have a gap of 1.79 eV, against a gap of 1.41 eV in r²SCAN with spin–orbit coupling.", "Within 0.3 eV of their top, the valence bands have maxima at Γ (one valley) and at Γ (one valley, 0.26 eV lower).", "The undoped values hang on the gap, and the coefficient above all on the assumption that electrons and holes have the same relaxation time. At 900 K they hold only for a perfect crystal, since a real one's defects can outnumber so few carriers. At 900 K the coefficient can be tens of μV/K off, since the sums count no state over 18 kT from the Fermi level. At 300 and 600 K the gap is too wide for the sums to give them.", "The values without an axis are for grains of all orientations side by side. In so low a symmetry the axes are the conductivity's principal ones, which are found anew at each doping and temperature. It can conduct under 5% as well along the third as it does at best, so the coefficient there is of little use."]}, "run_times": {"this_property": ["r²SCAN single point, 2 runs (10 atoms): 9 s (36 k-points) and 18 s (108 k-points) on 4 vCPUs (AMD EPYC).", "r²SCAN single point with band energies (10 atoms, 36 k-points, bands at 64 k-points): 5 s on 16 vCPUs (AMD EPYC).", "r²SCAN single point with band energies, 2 runs (10 atoms, 36 k-points): 13 s (bands at 10 k-points) and 15 s (bands at 26 k-points) on 4 vCPUs (AMD EPYC).", "r²SCAN+SOC single point with band energies, 6 runs (10 atoms, 36 k-points): from 10 s (bands at 7 k-points) to 33 s (bands at 70 k-points) on 16 vCPUs (AMD EPYC), summing to 2.3 min.", "Gaussian-process model of a hybrid's correction to the bands, 3 runs: 2 to 3 s each on 4 vCPUs, summing to 7 s.", "HSE06+SOC single point with band energies, 2 runs (10 atoms, 16 k-points, light settings): 2.2 min (bands at 12 k-points) and 2.5 min (bands at 18 k-points) on 16 vCPUs (AMD EPYC).", "BoltzTraP2, band interpolation and Boltzmann transport (10 atoms, 10 bands, 248 irreducible k-points): 9 s on 4 vCPUs (Intel Xeon).", "BoltzTraP2, band interpolation and search for valleys (10 atoms, 10 bands, 248 irreducible k-points): 9 s on 4 vCPUs (Intel Xeon).", "Together these used 2.0 vCPU-hours."]}}